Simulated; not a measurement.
{"formula": "Mn6Co5Ru", "space_group": "Immm", "property": "magnetic ground state among collinear orders", "method": {"name": "r²SCAN", "program": "dft", "known_error": "On metals of V to Ni other than oxides and halides in our tests, it told rightly whether a magnet has a net moment or is an antiferromagnet in 82 of 96, made strong magnets' net moments 14% too large on average, and gave moments to 13 of 22 that have no magnetic order. Its competing phases and elements may have used any of our builds. Put on one zero, their energies agreed within 0.13 meV per atom in nine of ten, but about one magnetic run in fifty ended in another state."}, "notes": ["The moments are spins alone, and a site's is that within a sphere whose radius is about 0.4 of its atom's shortest bond.", "A label such as Mn1 counts that element's sites, in the structure's order.", "The polarisation is averaged over about 0.1 eV.", "Moments that are too large can reverse the polarisation's sign, as they do in iron.", "r²SCAN puts the magnetic metals Cr, Fe and Co too low in energy beside many of their compounds, so one that has been made can seem unstable, most of all where that element is among its competing phases.", "In our tests r²SCAN made most magnetic metals' net moments too large, a few by over half. A weak moment can be several times too large, and even a large one may not be real.", "r²SCAN's large moments on Mn made several metals' volumes over 5% too large in our tests."], "caution": "Some of these results are doubtful; see the notes after them.", "values": {"magnetic_order": "ferrimagnetic", "kind_of_order_is_decided_in_this_method": true, "net_moment_μB_per_formula_unit": 23.38, "magnetisation_T": 1.92, "site_moments_μB": {"Mn1": 3.04, "Mn2": 3.06, "Co1": 1.32, "Co2": 1.35, "Co3": 1.2, "Ru": -0.59}, "spin_polarisation_at_fermi_level_percent": 83, "list_of_orders": [{"order": "parallel spins on Mn1, Mn2, Co1, Co2 and Co3 with Ru opposed", "energy_meV_per_magnetic_atom": 0}, {"order": "spins opposed in none of the Co1–Mn1 pairs at 2.46 Å, all of the Co3–Mn2 pairs at 2.46 Å, none of the Co2–Mn1 pairs at 2.46 Å and 1/3 of the Co2–Mn2 pairs at 2.47 Å", "energy_meV_per_magnetic_atom": 48}, {"order": "spins opposed in half of the Co1–Mn1 pairs at 2.46 Å, none of the Co3–Mn2 pairs at 2.46 Å, none of the Co2–Mn1 pairs at 2.46 Å and 1/3 of the Co2–Mn2 pairs at 2.47 Å", "energy_meV_per_magnetic_atom": 64}, {"order": "spins opposed in all of the Co1–Mn1 pairs at 2.46 Å, none of the Co3–Mn2 pairs at 2.46 Å, all of the Co2–Mn1 pairs at 2.46 Å and none of the Co2–Mn2 pairs at 2.47 Å", "energy_meV_per_magnetic_atom": 95}]}, "structure": {"cell": {"a": 4.058, "b": 5.752, "c": 12.173}, "sites": [["Mn", "4g", 0, 0.2405, 0], ["Mn", "8l", 0, 0.2543, 0.3302], ["Co", "2b", 0, 0.5, 0.5], ["Co", "4i", 0, 0, 0.1674], ["Co", "4j", 0.5, 0, 0.335], ["Ru", "2c", 0.5, 0.5, 0]], "relaxed_in": "r²SCAN", "starting_structure": "a calculated one from the Alexandria database"}, "ground_state": {"method": "r²SCAN", "program": "dft", "energy_above_hull_meV_per_atom": 85}, "notes_on_the_results": {"notes": ["By their coarse meshes of k-points, the list's energies can be several meV off.", "This is the lowest state found from 37 collinear starts. The list's distances and energies, per Mn or Co atom, are from rougher runs with fewer k-points, on the structure relaxed from parallel spins. With the two compared states relaxed and with the full k-points, the best other state whose large spins aren't parallel lies 34 meV per Mn or Co atom higher. The list leaves out further states, from +99 up.", "The best other state, which lay at +48 meV per Mn or Co atom in the rougher runs, has relaxed into a structure that differs from the ground state's by a strain of up to 3.1% and shifts of up to 0.04 Å. A start with parallel spins that is relaxed from there reaches no clearly lower form."]}}